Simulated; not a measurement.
{"material": "amorphous SiO₂/largely crystalline HfO₂ with an oxide layer of 50% Al and 50% Ta", "family": "dipole layers between amorphous silica and largely crystalline hafnia", "design": {"dopant": "Ta", "codopant": "Al", "share": 50}, "added_cations_1e14_per_cm2": {"Al": 3.63, "Ta": 3.63}, "method": "Learned potentials made this structure. NEP89 quenched the two films, and PET-MAD relaxed them, and then, with every mass set to 25 u, melted the middle of the stack at 5000 K, held it at 3200 K for 4.5 ps, cooled it to 1400 K in 9 ps and then to 100 K, and relaxed it. r²SCAN at 500 eV (PAW, Γ point, dipole correction) then relaxed it for up to 12 steps, towards 0.12 eV/Å. Atoms tagged 0 stayed where the potentials put them, and those tagged 2 moved as one body. The undoped stacks' and crystalline oxides' values were calculated beforehand in the DFT code, with the same PAW files. A threshold shift is the vacuum step of a blank, which is the same stack with a layer of HfO₂, less this stack's.", "check_against_measurements": "This method missed its check: for six elements, differences between mean shifts were 0.32 V off, where 0.25 was allowed and predicting no change gives 0.44. That supports a large change's direction, and not its size. The other quantities are unchecked. Measured with Al alone, in other stacks: +40 mV for each 10¹⁴/cm² (Suarez-Segovia et al., IEEE Electron Device Letters), and +0.12 V for 0.56 nm of its oxide (Zheng et al., IEEE Transactions on Electron Devices, 2022).", "limits": "There is no silicon channel, gate metal or fixed charge, and the layer was put at the interface by hand. The potentials have no explicit long-range electrostatics. PET-MAD's energies favour large dipoles more than r²SCAN's do, so it probably exaggerates differences between layers. The slab's free faces can set its gap. The melt's height is fixed by an assumed volume for each oxide, which the added thickness mostly repeats.", "note": "This is one small glass. Its step scatters from glass to glass by 0.6 to 1.2 V, depending on the layer, so only the mean of many is a prediction. A state's shares are as the DFT code divides it among the atoms, and another division would give other shares.", "zero_of_the_shifts": "The blank only adds HfO₂ to HfO₂, which should shift nothing, yet its vacuum step lies 0.26 ± 0.05 V from that of the stack with no layer, for an unknown cause. So the zero of these shifts is unsure by about that much, and those from the blank were mostly more negative than the measured ones.", "threshold_shift_of_all_cells_V": {"mean": 0.101, "standard_error": 0.066, "cells": 125, "mean_from_the_stack_with_no_layer": 0.368}, "r2SCAN": {"vacuum_step_hafnia_less_silica_eV": -0.947, "slab_gap_eV": 4.31, "highest_filled_state_shares": {"O": 0.95, "Si": 0.01, "Hf": 0.04, "Ta": 0.01, "Al": 0.0}, "lowest_empty_state_shares": {"O": 0.37, "Si": 0.01, "Hf": 0.23, "Ta": 0.4, "Al": 0.0}, "threshold_shift_V": 0.173, "largest_force_left_eV_per_angstrom": 0.059, "dopants": {"Al": {"effective_coordination_number": 4.15, "oxygen_bond_angstrom": 1.778, "share_of_its_oxygens_on_Si": 0.38, "share_of_its_oxygens_on_Hf": 0.56}, "Ta": {"effective_coordination_number": 4.69, "oxygen_bond_angstrom": 1.903, "share_of_its_oxygens_on_Si": 0.33, "share_of_its_oxygens_on_Hf": 0.5}}, "Si_O_Si_bridges": 42, "oxygens_on_one_Si": 12, "O_O_bonds": 0}, "structure_from_the_learned_potentials": {"cell_angstrom": [10.5, 10.5, 29.0], "elements": "O O O O O O Si O O O O Si O Si O O O O O O Si Si O O O Si O O Si Si O O Si O O O Si Si O O O Si O Si O Si O O O O O Si Si Si O O Si Si O Si O Si O Si O O O Si O O O Si O O O Hf O O O Hf Hf Hf O O O Hf Hf O O O O O O O O O O O Hf O O Hf O Hf O Hf O O Hf Hf O O Hf O O Hf Hf Hf O O O O O Hf Hf Hf O O O O O O Hf O O O Hf Hf O O Hf Hf O O O O O O Ta O O Ta O Ta O O O O Al Al O O Al Ta O O O Al", "tags": "100011010110110101000100011010111101001101001011100110001101101100100010121122221211212212122221111112212112212121122112222121111212211211122212111111111111111111111111", "positions_angstrom": [[10.261, 4.658, 12.277], [0.661, 9.747, 8.127], [6.392, 0.08, 5.862], [7.056, 6.276, 7.752], [8.387, 10.27, 9.987], [6.667, 4.449, 9.692], [3.548, 4.322, 8.374], [9.208, 1.38, 11.973], [1.014, 5.761, 5.504], [1.961, 9.093, 10.366], [8.399, 6.526, 12.59], [2.032, 4.522, 5.803], [3.386, 7.123, 11.332], [6.927, 9.549, 9.875], [0.21, 8.219, 6.009], [8.795, 2.195, 9.455], [8.786, 9.761, 6.852], [3.637, 5.403, 9.519], [6.623, 9.384, 8.276], [3.448, 2.837, 9.021], [7.683, 5.137, 8.683], [6.152, 0.993, 14.803], [4.848, 4.446, 7.405], [6.923, 8.059, 5.927], [3.56, 4.6, 5.151], [0.092, 5.831, 9.438], [5.083, 4.968, 11.688], [0.083, 6.417, 7.916], [1.533, 10.245, 9.386], [8.781, 2.547, 7.876], [6.068, 0.535, 13.25], [1.547, 4.427, 17.407], [9.702, 0.941, 13.476], [1.509, 8.191, 12.736], [0.452, 0.403, 5.749], [1.348, 2.532, 12.054], [10.4, 6.648, 6.305], [6.131, 1.59, 6.43], [0.622, 4.356, 9.897], [0.774, 6.858, 10.463], [1.228, 3.154, 5.354], [1.037, 4.006, 11.52], [7.602, 1.926, 6.989], [0.953, 1.858, 6.315], [2.427, 4.797, 11.814], [5.069, 4.354, 5.798], [8.881, 5.951, 9.736], [7.037, 8.041, 10.428], [5.96, 2.434, 11.269], [2.431, 1.623, 6.925], [10.278, 2.245, 7.369], [9.371, 0.983, 10.409], [5.393, 1.013, 11.833], [3.51, 1.493, 8.117], [5.62, 2.829, 5.478], [5.017, 1.381, 7.583], [8.8, 4.964, 12.898], [6.314, 3.989, 11.234], [8.871, 6.285, 5.819], [3.672, 5.555, 11.131], [0.463, 0.758, 10.088], [7.275, 6.494, 6.16], [7.637, 4.16, 12.112], [1.89, 7.797, 11.277], [2.263, 4.556, 7.415], [8.531, 4.134, 7.744], [5.801, 10.416, 10.689], [10.399, 9.663, 6.682], [6.222, 5.468, 5.405], [3.064, 0.186, 8.926], [0.721, 0.326, 13.419], [7.186, 9.444, 6.741], [7.561, 9.121, 19.965], [3.993, 10.194, 23.836], [6.131, 1.846, 18.027], [0.849, 10.445, 18.041], [9.229, 2.548, 21.835], [7.489, 7.754, 23.791], [7.495, 10.197, 23.839], [5.74, 3.795, 23.419], [5.922, 7.872, 19.53], [7.492, 1.137, 22.314], [7.412, 1.358, 20.214], [1.108, 9.698, 16.315], [3.991, 2.502, 23.786], [5.701, 3.259, 16.373], [3.995, 6.382, 22.313], [9.242, 0.018, 22.025], [0.583, 1.293, 20.22], [3.99, 4.945, 23.844], [9.283, 1.101, 18.274], [2.235, 2.541, 21.834], [0.495, 4.941, 23.849], [9.237, 7.795, 21.833], [5.744, 0.019, 22.022], [6.765, 7.015, 17.71], [1.834, 1.768, 17.816], [4.042, 1.509, 20.157], [2.102, 7.991, 19.736], [2.818, 7.066, 14.863], [0.388, 6.595, 20.266], [5.745, 9.047, 23.411], [5.738, 2.545, 21.831], [1.802, 8.803, 14.61], [7.49, 4.946, 23.848], [9.164, 7.798, 19.623], [5.638, 4.483, 18.321], [0.485, 2.499, 23.789], [9.239, 3.796, 23.423], [7.41, 0.187, 18.532], [5.744, 5.266, 22.029], [4.053, 7.027, 20.01], [7.492, 6.385, 22.319], [3.772, 3.605, 16.9], [0.19, 9.002, 19.378], [2.246, 9.044, 23.412], [0.496, 6.379, 22.316], [5.686, 2.843, 19.697], [1.931, 6.533, 18.411], [2.251, 7.791, 21.827], [7.485, 2.503, 23.792], [3.999, 7.752, 23.784], [9.244, 5.269, 22.037], [2.275, 2.43, 19.741], [3.992, 1.133, 22.311], [9.354, 2.493, 19.754], [4.275, 6.724, 17.265], [5.844, 9.333, 18.11], [0.363, 3.826, 19.582], [0.501, 7.75, 23.783], [2.146, 2.508, 14.864], [2.244, 5.263, 22.026], [9.243, 9.048, 23.417], [3.604, 3.979, 19.789], [6.858, 10.426, 15.839], [0.493, 10.19, 23.842], [7.621, 5.205, 18.247], [3.455, 5.171, 18.196], [7.415, 6.518, 20.115], [2.24, 0.015, 22.023], [0.491, 1.131, 22.316], [2.241, 3.795, 23.419], [2.527, 9.653, 18.848], [5.745, 7.794, 21.827], [5.416, 5.001, 15.254], [7.832, 7.715, 15.002], [9.433, 8.548, 11.787], [7.865, 3.848, 16.793], [2.357, 1.383, 13.397], [7.752, 3.792, 19.669], [10.471, 7.873, 14.681], [7.014, 8.567, 16.449], [8.492, 9.079, 17.578], [4.508, 6.649, 15.465], [4.832, 1.649, 15.455], [3.038, 10.316, 14.171], [5.384, 8.24, 15.307], [8.788, 4.734, 14.451], [8.533, 3.236, 15.236], [2.171, 2.982, 16.546], [9.658, 2.088, 14.589], [7.027, 2.397, 14.893], [0.536, 5.396, 18.693], [9.078, 8.294, 13.652], [8.812, 10.145, 13.924], [9.445, 6.133, 18.268], [3.826, 1.307, 12.115], [8.482, 7.332, 10.998]]}, "structure_after_r2SCAN": {"cell_angstrom": [10.5, 10.5, 29.0], "elements": "O O O O O O Si O O O O Si O Si O O O O O O Si Si O O O Si O O Si Si O O Si O O O Si Si O O O Si O Si O Si O O O O O Si Si Si O O Si Si O Si O Si O Si O O O Si O O O Si O O O Hf O O O Hf Hf Hf O O O Hf Hf O O O O O O O O O O O Hf O O Hf O Hf O Hf O O Hf Hf O O Hf O O Hf Hf Hf O O O O O Hf Hf Hf O O O O O O Hf O O O Hf Hf O O Hf Hf O O O O O O Ta O O Ta O Ta O O O O Al Al O O Al Ta O O O Al", "tags": "100011010110110101000100011010111101001101001011100110001101101100100010121122221211212212122221111112212112212121122112222121111212211211122212111111111111111111111111", "positions_angstrom": [[10.187, 4.617, 12.193], [0.661, 9.747, 8.127], [6.392, 0.08, 5.862], [7.056, 6.276, 7.752], [8.322, 10.189, 10.025], [6.669, 4.427, 9.684], [3.548, 4.322, 8.374], [9.108, 1.284, 11.979], [1.014, 5.761, 5.504], [2.136, 8.812, 10.052], [8.221, 6.387, 12.529], [2.032, 4.522, 5.803], [3.311, 6.983, 11.507], [6.859, 9.491, 9.873], [0.21, 8.219, 6.009], [8.851, 2.095, 9.439], [8.786, 9.761, 6.852], [3.614, 5.414, 9.52], [6.623, 9.384, 8.276], [3.448, 2.837, 9.021], [7.683, 5.137, 8.683], [5.926, 1.008, 14.67], [4.848, 4.446, 7.405], [6.923, 8.059, 5.927], [3.56, 4.6, 5.151], [0.072, 5.811, 9.425], [5.043, 4.868, 11.671], [0.083, 6.417, 7.916], [1.573, 10.133, 9.383], [8.781, 2.547, 7.876], [5.937, 0.479, 13.143], [1.216, 4.455, 17.226], [9.544, 0.845, 13.496], [1.436, 8.504, 12.505], [0.452, 0.403, 5.749], [1.187, 2.428, 11.915], [10.4, 6.648, 6.305], [6.131, 1.59, 6.43], [0.561, 4.308, 9.821], [0.752, 6.766, 10.51], [1.228, 3.154, 5.354], [0.946, 3.925, 11.434], [7.602, 1.926, 6.989], [0.953, 1.858, 6.315], [2.381, 4.623, 11.744], [5.069, 4.354, 5.798], [8.856, 5.936, 9.715], [6.914, 7.971, 10.405], [5.854, 2.355, 11.149], [2.431, 1.623, 6.925], [10.278, 2.245, 7.369], [9.355, 0.864, 10.428], [5.26, 0.952, 11.728], [3.51, 1.493, 8.117], [5.62, 2.829, 5.478], [5.017, 1.381, 7.583], [8.725, 4.854, 12.842], [6.268, 3.894, 11.19], [8.871, 6.285, 5.819], [3.62, 5.45, 11.142], [0.448, 0.49, 10.219], [7.275, 6.494, 6.16], [7.584, 3.98, 12.095], [1.889, 7.756, 11.216], [2.263, 4.556, 7.415], [8.531, 4.134, 7.744], [5.687, 10.339, 10.621], [10.399, 9.663, 6.682], [6.222, 5.468, 5.405], [3.064, 0.186, 8.926], [0.592, 0.314, 13.442], [7.186, 9.444, 6.741], [7.143, 9.18, 19.745], [3.585, 10.238, 23.573], [5.734, 1.905, 17.786], [0.459, 10.492, 17.814], [8.821, 2.591, 21.571], [7.081, 7.798, 23.527], [7.087, 10.24, 23.575], [5.332, 3.839, 23.155], [5.533, 7.925, 19.307], [7.084, 1.18, 22.05], [7.004, 1.396, 19.949], [0.696, 9.686, 16.109], [3.583, 2.545, 23.522], [5.378, 3.317, 16.144], [3.587, 6.425, 22.049], [8.834, 0.061, 21.761], [0.182, 1.358, 19.95], [3.582, 4.988, 23.581], [8.876, 1.14, 18.013], [1.827, 2.585, 21.57], [0.088, 4.985, 23.585], [8.829, 7.839, 21.57], [5.336, 0.062, 21.758], [6.37, 7.04, 17.5], [1.458, 1.802, 17.568], [3.626, 1.56, 19.895], [1.7, 8.044, 19.479], [2.591, 7.109, 14.518], [0.002, 6.641, 19.993], [5.337, 9.09, 23.147], [5.33, 2.588, 21.567], [1.581, 8.883, 14.453], [7.082, 4.99, 23.585], [8.767, 7.886, 19.343], [5.272, 4.552, 18.089], [0.078, 2.543, 23.526], [8.831, 3.84, 23.16], [7.006, 0.242, 18.271], [5.336, 5.309, 21.765], [3.661, 7.033, 19.722], [7.084, 6.428, 22.055], [3.446, 3.656, 16.682], [-0.181, 9.075, 19.191], [1.838, 9.087, 23.148], [0.088, 6.422, 22.053], [5.269, 2.899, 19.452], [1.545, 6.61, 18.129], [1.843, 7.834, 21.563], [7.077, 2.547, 23.528], [3.591, 7.796, 23.521], [8.836, 5.313, 21.773], [1.874, 2.516, 19.481], [3.584, 1.176, 22.048], [8.945, 2.535, 19.499], [3.915, 6.744, 16.909], [5.478, 9.343, 17.849], [-0.084, 3.89, 19.308], [0.093, 7.793, 23.52], [1.901, 2.59, 14.663], [1.836, 5.307, 21.763], [8.835, 9.092, 23.153], [3.225, 4.039, 19.546], [6.603, 10.472, 15.759], [0.086, 10.234, 23.578], [7.251, 5.244, 18.078], [3.098, 5.261, 17.956], [7.028, 6.572, 19.871], [1.832, 0.059, 21.759], [0.083, 1.175, 22.052], [1.834, 3.839, 23.155], [2.143, 9.697, 18.587], [5.337, 7.838, 21.563], [5.132, 5.0, 14.965], [7.67, 7.601, 14.977], [9.304, 8.422, 11.76], [7.54, 3.864, 16.65], [2.234, 1.371, 13.31], [7.336, 3.838, 19.487], [10.388, 7.652, 14.434], [6.706, 8.547, 16.271], [8.171, 9.055, 17.447], [4.257, 6.669, 15.133], [4.561, 1.698, 15.187], [2.913, 10.342, 14.157], [5.199, 8.242, 15.005], [8.756, 4.634, 14.397], [8.305, 3.179, 15.178], [1.846, 3.035, 16.343], [9.419, 1.967, 14.629], [6.79, 2.41, 14.748], [0.151, 5.47, 18.446], [8.907, 8.154, 13.604], [8.704, 10.012, 13.918], [9.055, 6.193, 18.016], [3.692, 1.235, 11.996], [8.342, 7.239, 10.969]]}, "run_times": ["melt and quench of 2 cells with the learned potential PET-MAD, 64 runs (168 atoms): 2,241 to 5,120 s each on 4 vCPUs (AMD EPYC, Intel Xeon).", "r²SCAN relaxation, 128 runs (168 atoms): 85 to 1,260 s each on 16 vCPUs (AMD EPYC, Intel Xeon).", "HSE06 single point, 3 runs (168 atoms): 426 to 1,190 s each on 16 vCPUs (AMD EPYC, Intel Xeon)."]}